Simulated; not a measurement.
{"formula": "Zn2Al3CrO8", "space_group": "R-3m", "property": "dielectric response", "method": {"name": "r²SCAN+U (U = 1 eV on Cr) finite displacements for the vibrations and the Born charges, by forces and Berry phases, and HSE06 perturbation theory for the electronic permittivity, at 0 K, in its magnetic order and averaged over that order's domains", "program": "dft", "known_error": "In our tests of this method on magnetic insulators in which HSE06 gave a value, most of them with a U, the electronic permittivity was typically 5% from the measured one (12 crystals, whose mean errors reached 10%), and the static one typically 7% (15, many measured at room temperature, whose mean errors reached 21%)."}, "notes": ["The indices and the reflectance, at normal incidence, hold well below the gap and above the vibrations, and the polarisability is by Clausius and Mossotti's relation. A single permittivity is a mean over directions, and the single index and the reflectance follow from the mean electronic permittivity. The principal indices are listed lowest first, and the birefringence is their spread.", "Tensors have x along a and y in the plane of a and b, and a Born tensor is that of the atom at its site's listed position, with a row for each direction of the field. An element's sites are numbered in the structure's order.", "The listed frequencies are harmonic, at Γ and transverse, with each degenerate set given once. Stability away from Γ wasn't calculated.", "The remaining notes are on the crystal's structure and ground state.", "In our tests on oxides, the gap in r²SCAN with a U missed measured ones by 0.5 eV on average, and was about as often too wide as too narrow.", "r²SCAN+U can choose the wrong magnetic order, or give one to a crystal that really has none."], "caution": "Some of these results are doubtful; see the notes after them.", "structure": {"cell": {"a": 5.728, "c": 14.258}, "sites": [["Zn", "6c", 0, 0, 0.3739], ["Al", "9d", 0.5, 0, 0.5], ["Cr", "3a", 0, 0, 0], ["O", "6c", 0, 0, 0.2362], ["O", "18h", 0.1505, 0.8495, 0.0917]], "relaxed_in": "r²SCAN+U (U = 1 eV on Cr)", "starting_structure": "a calculated one, made by putting other elements into a structure from the Materials Project or the Crystallography Open Database and relaxing it with the learned potential PET-OMat"}, "values": {"static_permittivity": 8.8, "electronic_permittivity": 3.45, "ionic_permittivity": 5.35, "refractive_index": 1.86, "principal_refractive_indices": [1.84, 1.84, 1.895], "birefringence": 0.055, "reflectance_below_the_gap": 0.09, "electronic_polarisability_Å3_per_formula_unit": 14.5, "static_permittivity_tensor": [[8.45, 0, 0], [0, 8.45, 0], [0, 0, 9.52]], "electronic_permittivity_tensor": [[3.39, 0, 0], [0, 3.39, 0], [0, 0, 3.59]], "born_charges_e": [{"site": "Zn", "mean": 2.17, "tensor": [[2.24, 0, 0], [0, 2.24, 0], [0, 0, 2.01]]}, {"site": "Al", "mean": 2.94, "tensor": [[2.38, 0, 0], [0, 3.29, -0.3], [0, -0.38, 3.14]]}, {"site": "Cr", "mean": 2.8, "tensor": [[2.47, 0, 0], [0, 2.47, 0], [0, 0, 3.45]]}, {"site": "O1", "mean": -1.98, "tensor": [[-1.81, 0, 0], [0, -1.81, 0], [0, 0, -2.32]]}, {"site": "O2", "mean": -2.0, "tensor": [[-2.11, 0.23, -0.1], [0.23, -1.84, 0.05], [-0.14, 0.08, -2.04]]}], "infrared_active_frequencies_cm-1": [203, 211, 237, 373, 455, 459, 473, 516, 525, 584, 627, 632, 649, 736], "permittivity_that_each_adds": [0.3, 0.59, 0.0, 0.02, 0.73, 0.87, 0.53, 0.67, 1.06, 0.0, 0.28, 0.0, 0.31, 0.0], "other_optical_frequencies_cm-1": [188, 189, 256, 370, 370, 446, 486, 487, 522, 641, 653, 752], "highest_polar_longitudinal_frequency_cm-1": 816}, "ground_state": {"method": "r²SCAN+U", "program": "dft", "energy_above_hull_meV_per_atom": 2, "magnetic_order": "antiferromagnetic"}, "notes_on_the_results": {"notes": ["Those differ slightly, which adds to the error of any difference between the runs, and can by itself fail a check.", "Perturbation theory here doesn't take r²SCAN with spin, so the electronic permittivity is HSE06's, on the same structure. The field's k-mesh was a little too coarse. So HSE06's response is corrected by half of the change that PBEsol+U shows from that mesh to a converged one, since HSE06's electronic permittivity changed by about that share in our tests. Uncorrected, the mean electronic permittivity is 3.42.", "Of the 5.35 that the ions add to the mean permittivity, 1.06 comes from the vibration at 525 cm⁻¹ (kinetic energy 62% O, 25% Al and 12% Cr), 0.87 from that at 459 cm⁻¹ (67% O and 27% Al) and 0.73 from that at 455 cm⁻¹ (46% Cr, 36% O and 11% Al). The lowest vibration that adds 0.1 or more is at 203 cm⁻¹ (56% Zn, 23% Cr and 17% O), and adds 0.30. The polar vibrations' mean frequency, weighted by what each adds and taken over inverse squares, is 373 cm⁻¹.", "The lowest optical vibration's kinetic energy is 94% Zn, and the highest one's 100% O.", "The structure's symmetry forbids piezoelectricity.", "For comparison, the crystal was relaxed again and calculated wholly in PBEsol, with a U of 2.8 eV on Cr. Its volume there is 0.2% larger. Its gap on the k-mesh is then 3.46 eV. That gives a mean electronic permittivity of 3.90 and a static one of 9.31, with the lowest vibration at 183 cm⁻¹. That relaxation, and any run in PBEsol with phonons or Berry phases, count in this record's times, but not in its values."]}, "run_times": {"this_property": ["r²SCAN+U finite-difference Γ-point phonons with their ground state (28 atoms, 36 k-points, spin-polarised): 4.2 min on 16 vCPUs (Intel Xeon).", "r²SCAN+U single point with Berry-phase polarisation, 26 runs (28 atoms, 48 k-points, spin-polarised): 6 to 43 s each on 16 vCPUs, summing to 8.7 min.", "HSE06 single point (28 atoms, 8 k-points, spin-polarised): 14 s on 16 vCPUs (AMD EPYC).", "HSE06 DFPT permittivity and Born charges with their ground state (28 atoms, 8 k-points, spin-polarised): 12 min on 16 vCPUs (AMD EPYC).", "PBEsol+U single point (28 atoms, 36 k-points, spin-polarised): 15 s on 4 vCPUs (AMD EPYC).", "PBEsol+U single point, 2 runs (28 atoms, 150 k-points, spin-polarised): 10 to 16 s each on 16 vCPUs (AMD EPYC).", "PBEsol+U single point with band energies, 6 runs (28 atoms, 150 k-points, spin-polarised): from 11 s (bands at 29 k-points) to 25 s (bands at 97 k-points) on 16 vCPUs (AMD EPYC), summing to 1.7 min.", "PBEsol+U DFPT permittivity and Born charges with their ground state (28 atoms, 8 k-points, spin-polarised): 42 s on 16 vCPUs (AMD EPYC).", "PBEsol+U DFPT permittivity and Born charges with their ground state (28 atoms, 36 k-points, further k-points of its own for the field's response, spin-polarised): 29 s on 16 vCPUs (AMD EPYC).", "PBEsol+U relaxation (28 atoms, 36 k-points, spin-polarised, 5 steps): 11 s on 16 vCPUs (AMD EPYC).", "PBEsol+U DFPT Γ-point phonons, permittivity and Born charges with their ground state (28 atoms, 36 k-points, further k-points of its own for the field's response, spin-polarised): 1.9 min on 16 vCPUs (Intel Xeon).", "Together these used 8.3 vCPU-hours."]}}